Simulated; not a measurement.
{"film": "amorphous In–Ga–Zn oxide (In:Ga:Zn = 1:1:4)", "defect": "one added H", "method": "Plane-wave PAW DFT in VASP 6.6.1, with the potentials In_d, Ga_d_GW, Zn, O and H, at 450 eV, in a periodic amorphous cell of about 72 metal atoms, made self-consistent at the one k-point (¼, ¼, ¼). Each run begins with a rough one in PBEsol, which in a charged cell gives a BRMIX warning, as it starts from neutral atoms. Every run is a single point at a structure that r²SCAN relaxed in our DFT code, in a cell that a learned potential had quenched. A defect's structure is a minimum from a search about one site. It needn't be the lowest there, nor its charge the stable one. The cell has one defect for about 100 O, and a uniform background cancels any charge. Its O are matched to the perfect film's by the least movement, which also names any vacant site, and a distance from the defect is from the nearest of that site and its H. r²SCAN and LAK are meta-GGAs, and HSE06 is a screened hybrid. A quadrupole coupling, as NMR sees it, is C_Q = eQV_zz/h, where V_zz is the largest principal value in size of the electric field gradient at the nucleus, with the atoms at rest and no spin. η is that tensor's asymmetry, from 0 to 1, and near 1 the sign of C_Q means little. Q is 2.85783 for ²H, −25.58 for ¹⁷O, 772 for ¹¹⁵In, 107 for ⁷¹Ga and 122 for ⁶⁷Zn, in mb (Pyykkö, Mol. Phys. 116, 1328, 2018), the last good to 8%. The cores are frozen, so their polarisation is left out. The atoms described are any H, any hydroxyl's O, the nearest metal to any H on metal and, where electrons are trapped, the nearby metal or pair of metals whose spheres gain most s electrons in r²SCAN. Beside an H, those must also match the metals that hold the electrons in our DFT code. If that leaves no O or no metal, the most changed one is added, which is that within 4 Å whose 1s level the defect moves most, up or down. In, Ga and Zn count as bonded to O within 2.65, 2.35 and 2.5 Å, and to H within 2.45, 2.2 and 2.25, and H to O within 1.3.", "film's_making": "The film is modelled by 6 cubic, periodic and stoichiometric cells of 156 atoms, with no surface and no hydrogen of their own. A learned potential cooled each from a melt, at 10 K/ps from 1,900 to 700 K, at no pressure. 2 more of this film's cells were dropped for beginning to crystallise. r²SCAN relaxed the cells to zero pressure, though a cube keeps a shear stress of about 1 GPa, and aged them: it put a vacancy (neutral, and +2) or a proton at each O, or a hydride beside each metal atom, relaxed, undid that and relaxed again, and kept any form that was over 0.04 eV lower with no O–O or metal–metal bond. A wider search can still find lower ones. A sputtered or ALD film isn't made so, and its structure may differ.", "known_errors": "Against PySCF's r²SCAN with all electrons in 11 small molecules, the gradients at In, Ga and Zn were on average 10 to 12% too small with the usual potentials, and 2 to 4% with semicore ones, which free the next s and p shells. With either they were about 4% too small at O, and 3% too large at H. In four cells of amorphous InGaZnO₄, semicore potentials raised In's by 10%, Ga's by 9% and Zn's by 4%. No value here is corrected for that. In five defects' cells with the usual potentials, a cutoff of 600 eV or four k-points moved an element's in r²SCAN by under 1% on average. No larger cell was tried, and no second code has repeated a film.", "lab_check": "Against seven measured couplings of Zn, Ga and O in crystalline oxides and hydroxides, r²SCAN's median miss was 20%, which misses our bar of 15%, LAK's 20% and HSE06's 18%. r²SCAN's were 20 to 26% too small at three Ga, 43% at the one Zn, and up to 17% too large at three O. With semicore potentials, which we tried afterwards, its median miss was 18%. We found none at In or H, or in a film.", "series": "Quadrupole couplings: added H atoms in amorphous In–Ga–Zn oxide (In:Ga:Zn = 1:1:4)", "cell": {"name": "cell 6, site 102", "atoms_with_no_defect": "In12 Ga12 Zn48 O84", "side_Å": 12.51, "film's_density_g/cm³": 5.7}, "charge": "+1", "hydrogen_is": "a hydroxyl", "atoms_within_4_Å_of_the_defect_or_described_below,_by_their_numbers_in_this_cell,_xyz_in_Å": "H 156: 0.00 0.00 0.00; O 114: -0.62 0.64 0.47; O 92: 0.79 -1.29 -0.74; Zn 39: -2.35 -0.03 -0.27; Ga 21: -0.54 0.15 2.33; Zn 24: 1.87 -1.59 0.77; O 132: 1.46 0.10 2.12; O 123: 0.82 1.09 -2.25; In 11: -0.56 2.41 -1.08; Ga 22: 1.58 -0.61 -2.27; O 80: -1.91 1.00 -2.02; Zn 71: -0.47 -2.84 -0.72; O 102: -2.21 -1.93 -0.54; O 84: 2.94 1.57 -0.02; O 143: -0.39 -1.55 3.04; Ga 14: 2.46 1.65 1.81; O 135: -2.55 -0.14 2.50; Zn 54: -0.92 0.15 -3.60; O 99: -0.53 3.77 0.55; Zn 36: 3.86 -0.10 -0.43", "about_this_form": ["The film doesn't go back once this defect is undone, so its changes include a lasting rearrangement."], "nuclei": [{"nucleus": "²H of atom 156", "is": "a hydroxyl's H", "neighbours_(and_how_many_O_each_metal_has)": "nearest O at 1.008 and 1.69 Å; its O has Ga at 1.92 Å (5 O), Zn at 2.00 Å (4 O), In at 2.35 Å (6 O)", "C_Q_MHz": {"r²SCAN": 0.179, "LAK": 0.176, "HSE06": 0.179}, "η": {"r²SCAN": 0.09, "LAK": 0.1, "HSE06": 0.09}}, {"nucleus": "¹⁷O of atom 114", "is": "a hydroxyl's O", "neighbours_(and_how_many_O_each_metal_has)": "Ga at 1.92 Å (5 O), Zn at 2.00 Å (4 O), In at 2.35 Å (6 O); H at 1.008 Å", "from_the_defect_Å": 1.01, "in_the_perfect_film": "Ga at 1.82 Å (5 O), Zn at 1.91 Å (4 O), In at 2.10 Å (6 O)", "moved_from_there_Å": 0.36, "in_the_perfect_film_in_r²SCAN": {"C_Q_MHz": 5.64, "η": 0.86}, "C_Q_MHz": {"r²SCAN": -4.0, "LAK": -4.31, "HSE06": 4.03}, "η": {"r²SCAN": 0.96, "LAK": 0.84, "HSE06": 0.98}}, {"nucleus": "⁶⁷Zn of atom 39", "is": "the most changed metal within 4 Å", "neighbours": "O at 1.92, 1.93, 2.00 and 2.08 Å; nearest metal Zn at 2.96 Å", "from_the_defect_Å": 2.37, "in_the_perfect_film": "O at 1.91, 1.92, 1.99 and 2.09 Å; nearest metal In at 2.99 Å", "moved_from_there_Å": 0.11, "in_the_perfect_film_in_r²SCAN": {"C_Q_MHz": 22.9, "η": 0.43}, "C_Q_MHz": {"r²SCAN": 21.2, "LAK": 21.6, "HSE06": 21.8}, "η": {"r²SCAN": 0.67, "LAK": 0.67, "HSE06": 0.69}}], "other_atoms_within_4_Å": {"columns": "the atom (and its neighbours), its distance from the defect in Å, C_Q in MHz in the perfect film in r²SCAN, the same here in r²SCAN, LAK and HSE06, and η here in r²SCAN", "rows": ["O 92 (GaZn2) 1.69 5.30 -3.35 -3.19 -3.49 0.97", "Ga 21 (5 O) 2.39 -22.5 8.8 9.0 9.2 0.45", "Zn 24 (4 O) 2.57 -27.4 -30.1 -30.4 -31.4 0.81", "O 132 (InGa2Zn) 2.58 -2.30 -2.28 -2.12 -2.40 0.74", "O 123 (InGa2Zn, was InGa2) 2.63 4.27 4.01 3.76 4.20 0.45", "In 11 (6 O) 2.70 166 -217 -214 -231 0.54", "Ga 22 (4 O) 2.83 14.7 16.7 16.8 17.5 0.20", "O 80 (In2Zn2) 2.96 2.37 2.10 2.00 2.22 0.43", "Zn 71 (4 O) 2.97 6.6 11.4 11.7 11.7 0.45", "O 102 (Zn4) 2.98 1.72 1.93 1.84 2.00 0.59", "O 84 (InGaZn) 3.33 2.83 2.82 2.67 2.86 0.60", "O 143 (InGa2Zn) 3.44 2.03 2.02 1.88 2.18 0.80", "Ga 14 (4 O) 3.47 15.1 16.5 16.4 17.2 0.40", "O 135 (Ga2Zn2) 3.58 1.64 1.85 1.79 1.94 0.70", "Zn 54 (5 O, was 4 O) 3.72 10.7 7.6 7.8 7.8 0.52", "O 99 (InGaZn, was InGaZn2) 3.85 3.01 5.19 4.87 5.39 0.59", "Zn 36 (4 O) 3.88 -16.6 -16.8 -17.1 -17.8 0.30"]}, "run_times": ["r²SCAN ground state, with core levels and field gradients, in VASP, 2 runs (156 to 157 atoms): 596 to 728 s each on 16 vCPUs (AMD EPYC, Intel Xeon).", "LAK ground state, with core levels and field gradients, in VASP (157 atoms): 651 s on 16 vCPUs (AMD EPYC).", "HSE06 ground state, with core levels and field gradients, in VASP (157 atoms): 2,676 s on 16 vCPUs (AMD EPYC)."]}